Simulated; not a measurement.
{"formula": "RuRh4Pt7", "space_group": "P-3m1", "property": "altermagnetism and spin splitting", "method": {"name": "r²SCAN", "program": "dft", "known_error": "Its classing of a given order agreed with a second analysis for all 137 antiferromagnets in our tests, so it is as sure as the calculated order and structure."}, "notes": ["The values leave out spin–orbit coupling.", "The remaining notes are on the crystal's structure and ground state.", "The magnetic orders were compared without spin–orbit coupling, which is strong on Rh, and can change which is lowest."], "caution": "The crystal's structure or ground state is in some doubt; see the notes after the results.", "structure": {"cell": {"a": 2.747, "c": 26.877}, "sites": [["Ru", "1a", 0, 0, 0], ["Rh", "2d", "1/3", "2/3", 0.1648], ["Rh", "2d", "1/3", "2/3", 0.4174], ["Pt", "1b", 0, 0, 0.5], ["Pt", "2c", 0, 0, 0.2478], ["Pt", "2d", "1/3", "2/3", 0.6652], ["Pt", "2d", "1/3", "2/3", 0.9186]], "relaxed_in": "r²SCAN", "starting_structure": "a calculated one from the Alexandria database"}, "values": {"is_altermagnet": false, "largest_spin_moment_within_a_sphere_μB": 0.4}, "ground_state": {"method": "r²SCAN", "program": "dft", "energy_above_hull_meV_per_atom": 40, "magnetic_order": "antiferromagnetic", "kind_of_order_is_decided_in_this_method": false}, "notes_on_the_results": {"notes": ["In the calculated order, spins are parallel out to 3.87 Å, and opposed in all of the Rh2–Rh2 pairs at 4.71 Å and in none of the Pt3–Rh2 pairs at 4.75 Å. An element's sites are numbered as they come in the structure. The real crystal's pattern can be another.", "It isn't an altermagnet, since an inversion takes one spin's atoms to the other's, which makes the two spins' bands the same at every k-point. None of the orders that were searched is one.", "The remaining notes are on the crystal's structure and ground state.", "The magnetic order is undecided, since the lowest states are too close to rank with confidence. DFT often gives a metal weak moments that the real one lacks, so this one's may not be real."]}}